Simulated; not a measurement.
{"formula": "Ba2CdPuS5", "space_group": "Cmc2_1", "property": "effective masses", "method": {"name": "r²SCAN+rVV10 without spin–orbit coupling or phonons, as the bare bands' conductivity masses, averaged over each edge's carriers at 300 K", "program": "The DFT code and BoltzTraP2 26.3.1"}, "notes": ["A carrier's mass is the harmonic mean over directions.", "The distance to the next band is the least at one k-point, among the states within 0.1 eV of the edge.", "A density-of-states mass is that of one band with both spins which would hold as many carriers.", "The moments are held in their order, which a real crystal may have lost at 300 K. Another order, even of nearly the same energy, can halve or double a heavy mass.", "Values are capped at 50 mₑ. A heavier mass is only rough, and the interpolation's noise can make it far too light.", "In reality an actinide's 5f bands are much changed by spin–orbit coupling and by correlation, which are left out, so the figures for any edge that is made of them are only a rough guide.", "Coordinates of k are in the reciprocal axes of the conventional cell.", "The remaining notes are on the crystal's structure and ground state.", "A partly filled 5f shell has several states in r²SCAN, and a calculation can end in one that is up to 0.1 eV per atom above the lowest, with another gap and another ranking of the magnetic orders.", "r²SCAN puts the filled 5f levels of plutonium too high and the empty ones too low, so the real gap may be much wider than r²SCAN's.", "With spin–orbit coupling a gap in r²SCAN+rVV10 is usually too narrow, so it needn't be nearer the real one than the gap without.", "r²SCAN+rVV10 can choose the wrong magnetic order, or give one to a crystal that really has none."], "caution": "Some of these results are doubtful; see the notes after them.", "values": {"electron_mass_mₑ": 12, "electron_masses_by_direction_mₑ": {"along a": 4.8, "along c": 44, "along b": "over 50"}, "electron_density_of_states_mass_mₑ": 8.1, "effective_density_of_conduction_states_at_300_K_per_cm3": 5.8e+20, "conduction_bottom_at": "zone-boundary point k = (0.5, 0.5, 0)", "distance_to_the_next_conduction_band_of_its_spin_eV": 0.0, "distance_to_the_conduction_bottom_of_the_other_spin_eV": 1.34, "hole_mass_mₑ": 3.6, "hole_masses_by_direction_mₑ": {"along b": 1.9, "along a": 4.9, "along c": 7.9}, "hole_density_of_states_mass_mₑ": 2.3, "effective_density_of_valence_states_at_300_K_per_cm3": 8.6e+19, "valence_top_at": "Γ", "distance_to_the_next_valence_band_of_its_spin_eV": 0.0, "distance_to_the_valence_top_of_the_other_spin_eV": 0.25}, "structure": {"cell": {"a": 4.188, "b": 17.796, "c": 12.817}, "sites": [["Ba", "4a", 0, 0.1092, 0], ["Ba", "4a", 0, 0.1283, 0.3767], ["Cd", "4a", 0, 0.4556, 0.2368], ["Pu", "4a", 0, 0.2078, 0.672], ["S", "4a", 0, 0.0578, 0.6297], ["S", "4a", 0, 0.2859, 0.036], ["S", "4a", 0, 0.3069, 0.3104], ["S", "4a", 0, 0.3551, 0.6848], ["S", "4a", 0, 0.4957, 0.915]], "relaxed_in": "r²SCAN+rVV10", "starting_structure": "a calculated one from the Alexandria database"}, "ground_state": {"method": "r²SCAN+rVV10", "program": "dft", "energy_above_hull_meV_per_atom": 3, "magnetic_order": "ferromagnetic"}, "notes_on_the_results": {"notes": ["Electrons, whose edge lies at the zone-boundary point k = (0.5, 0.5, 0): 4.79 mₑ along a, 43.6 along c and 67 along b, with a harmonic mean of 12.2. Their density-of-states mass, that of one band with both spins which would hold as many carriers as all their valleys do, is 8.12 mₑ. At the edge's own wavevector, the next band of its spin lies 0.02 eV higher. Among the states within 0.1 eV of the edge, that vertical distance falls to zero. The other spin's edge lies about 1.34 eV higher.", "The gap of these bands, 0.67 eV, is well under HSE06's, 1.52, so their edges may be other states than the real ones, or have other shapes.", "The remaining notes are on the crystal's structure and ground state.", "The ground state's moments on plutonium are the spins alone, without the orbital moments that spin–orbit coupling brings. The real moments on plutonium, and their order, may be quite different, or they may vanish."], "on_the_method": {"known_error": "We have no test on magnets or on bands as narrow as its electrons' and holes', whose masses depend strongly on the functional, and whose real carriers often hop as small polarons."}}, "run_times": {"this_property": ["r²SCAN+rVV10 single point with band energies, 6 runs (18 atoms, 120 k-points, spin-polarised): from 2.5 min (bands at 204 k-points) to 11 min (bands at 320 k-points) on 16 vCPUs, summing to 31 min.", "BoltzTraP2, band interpolation and Boltzmann transport (18 atoms, 17 bands, 375 irreducible k-points): 6 s on 4 vCPUs (Intel Xeon).", "Together these used 8.4 vCPU-hours."]}}